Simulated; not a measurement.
{"formula": "EuCrAmZrO6", "space_group": "F-43m", "property": "band gap", "method": {"name": "HSE06, without phonons or spin–orbit coupling", "program": "dft"}, "notes": ["HSE06 exaggerates a metal's splitting of the spins, and can make a half-metal of one that really has no such gap, or no moments.", "The calculation keeps the crystal's symmetry, so it could miss a gap that needs orbitals or charges to order, or atoms to pair.", "The remaining notes are on the crystal's structure and ground state.", "One compound that might be among its lowest competing phases, EuCr₄Am₃O₁₂ (structure by analogy, space group Pm, with 20 atoms in its primitive cell), went uncalculated, so the energy above the hull may be too low.", "Nearly all the compounds of Am from which the hull is built are copies of like elements' compounds, so a missing competing phase is likelier than usual.", "r²SCAN puts Eu's filled 4f levels too high, which narrows the gap of a compound of divalent Eu or closes it, and its volume can be 5% too small.", "A partly filled 5f shell has several states in r²SCAN, and a calculation can end in one that is up to 0.1 eV per atom above the lowest, with another gap and another ranking of the magnetic orders. In our tests against measurement, r²SCAN bound trivalent americium too weakly, by about 0.8 eV for each Am atom, and tetravalent by 0.4. So it can make americium divalent where it really isn't.", "The ground state's moments on americium are the spins alone, without the orbital moments that spin–orbit coupling brings. In trivalent americium, the usual kind, the orbital moment cancels the spin, so americium may really have no moment.", "r²SCAN puts the filled 5f levels of americium too high and the empty ones too low, which can close a gap, and then makes its magnetic order unreliable.", "r²SCAN+U can choose the wrong magnetic order, or give one to a crystal that really has none."], "caution": "Some of these results are doubtful; see the notes after them.", "structure": {"cell": {"a": 7.974}, "sites": [["Eu", "4a", 0, 0, 0], ["Cr", "4c", 0.25, 0.25, 0.25], ["Am", "4b", 0.5, 0.5, 0.5], ["Zr", "4d", 0.75, 0.75, 0.75], ["O", "24g", 0.0066, 0.25, 0.25]], "relaxed_in": "r²SCAN+U (U = 1 eV on Cr)", "starting_structure": "a guess, made by putting other elements into another crystal's structure, with its cell estimated from like compounds, by learned potentials and a fit to DFT's volumes"}, "values": {"band_gap_eV": 0.0, "gap_of_one_spin_eV": 5.12, "sizes_of_the_largest_moments_within_atomic_spheres_μB": {"Eu": 6.77, "Am": 5.96, "Cr": 2.36}}, "ground_state": {"method": "r²SCAN+U", "program": "dft", "energy_above_hull_meV_per_atom": 93, "band_gap_eV": 0.0, "band_gap_with_spin_orbit_eV": 0.0, "magnetic_order": "ferromagnetic", "kind_of_order_is_decided_in_this_method": false}, "notes_on_the_results": {"notes": ["It is a half-metal in HSE06: the minority spin has a gap of 5.12 eV, with the Fermi level about 2.6 eV above the gap's lower edge.", "In r²SCAN+U it is a half-metal too.", "The remaining notes are on the crystal's structure and ground state.", "The magnetic order is undecided, since the lowest states are too close to rank with confidence.", "A distortion to a lower symmetry strains the crystal by up to 0.2%, which is averaged out in the structure that is given.", "The crystal comes out as a metal with its U, which suits insulators: a U favours moments, and an order of charges or orbitals that would open a gap can be missed.", "Spin–orbit coupling takes the ground state's density of states at the Fermi level from 0.80 to 0.99 per eV per atom. So large a change may come from a sharp peak, and is then unreliable."], "on_the_method": {"known_error": "In our tests HSE06 and r²SCAN disagreed on which magnets are half-metals, as on Co₂MnSi and Co₂FeSi, and we have no test of one spin's gap against measurement."}}, "run_times": {"this_property": ["HSE06 single point with band energies, 4 runs (10 atoms, 5×5×5 k-mesh, bands at 5 k-points, spin-polarised): 5.5 to 21 min each on 16 vCPUs, summing to 42 min.", "PBEsol+U single point, 9 runs (10 atoms, 3×3×3 k-mesh, spin-polarised): 6 to 27 s each on 4 vCPUs (AMD EPYC), summing to 2.6 min.", "PBEsol+U search for the lowest filling of the orbitals (10 atoms, 3×3×3 k-mesh, spin-polarised, light settings): 41 s on 4 vCPUs (AMD EPYC).", "HSE06 single point with band energies, with its SCF unconverged, 2 runs (10 atoms, 5×5×5 k-mesh, bands at 5 k-points, spin-polarised): 30 s to 1.8 min each on 16 vCPUs (Intel Xeon).", "Together these used 12 vCPU-hours."]}}